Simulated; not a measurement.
{"formula": "AgSe2", "space_group": "Pnnm", "property": "orbital make-up of the electronic states", "method": {"name": "r²SCAN, with Löwdin's projections of the states", "program": "our DFT code", "known_error": "In our tests on 61 crystals, our DFT code and VASP agreed within 0.05 eV on a centre and 1 point on a share nine times in ten, but another choice of orbitals often changes a share by 10 to 60% of itself, and typically moves a centre by 0.1 eV, or by 0.3 for an early metal's d and 0.7 for a metal's p."}, "notes": ["Our DFT code projects the states on free atoms' orbitals, made orthogonal by Löwdin's method, and our own script averages over energy, so counts and shares are approximate.", "A shell's centre is the mean energy of the middle 80% of its filled states, over all its element's atoms, and its marks are the means around their 10% and 90% points. Its count includes its share of the bonds, so a formally empty shell has one too.", "Energies are from the Fermi level, and states are counted down to −12 eV, or −17 for Se 4p. A shell may have gaps between its marks, so its centre is a mean and needn't be a level. Weight in a distant band can pull a mark far out, and the centre too.", "Densities of states are of both spins, and are converged to about 5%, except beside narrow peaks and in dips. Those at the Fermi level are averaged over about 0.1 eV, so beside a steep edge they take in its tail.", "The rest of the states lies in shells that aren't named, such as most elements' outer s, or in no orbital, as between the atoms. Most metals' empty p shells aren't projected on, so their neighbours' counts and shares take in part of that weight.", "These states are calculated without spin–orbit coupling, which would split Se 4p."], "structure": {"cell": {"a": 5.275, "b": 6.584, "c": 4.063}, "sites": [["Ag", "2a", 0, 0, 0], ["Se", "4g", 0.1737, 0.3933, 0]], "relaxed_in": "r²SCAN", "starting_structure": "a calculated one from the Alexandria database"}, "values": {"filled_shells": {"Ag 4d": {"electrons_per_atom": 9.7, "centre_eV": -4.24, "lower_mark_eV": -5.3, "upper_mark_eV": -2.7}, "Se 4p": {"electrons_per_atom": 4.4, "centre_eV": -3.49, "lower_mark_eV": -6.2, "upper_mark_eV": -0.7}}, "states_at_the_fermi_level_per_eV_per_atom": 0.44, "mean_states_per_eV_per_atom_in_ranges_from_the_fermi_level": {"−1.5 to 0 eV": 0.52, "−0.3 to 0 eV": 0.49, "0 to 0.3 eV": 0.43, "0 to 1.5 eV": 0.22}, "shares_at_the_fermi_level_percent": {"Se 4p": 80, "Ag 4d": 16, "the rest": 4}, "states_at_the_fermi_level_per_eV_per_atom_of_its_element": {"Ag 4d": 0.22, "Se 4p": 0.53}}, "ground_state": {"method": "r²SCAN", "program": "our DFT code", "energy_above_hull_meV_per_atom": 0, "magnetic_order": "none"}, "notes_on_the_results": {"notes": ["Within 1.5 eV of the Fermi level the density of states, per eV and atom and averaged over about 0.1 eV, is highest (0.59) at −1.45 eV. Unaveraged, it is under 0.002, as in a gap or a very light band, from about +1.03 to +1.43 eV."]}, "run_times": {"this_property": ["Our DFT code, r²SCAN single point with density of states (6 atoms, 378 k-points, 2,080-point k-mesh for the density of states): 20 s on 16 vCPUs (AMD EPYC)."]}}